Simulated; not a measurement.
{"material": "amorphous Si₀.₇Mg₀.₃O₁.₇ on monolayer MoS₂", "family": "amorphous insulators on monolayer channels", "design": {"channel": "MoS2", "host": "Si", "guest": "Mg", "share": 0.3, "nitrogen": 0}, "what": "one cell of amorphous Si₀.₇Mg₀.₃O₁.₇", "formula": "Mg13O75Si31", "method": "Quenched from the melt with the learned potential PET-MAD, which also gave the vibrations, and relaxed with its cell in r²SCAN (our DFT code). The gap with vibrations is from one snapshot, so its difference from the gap at rest is noisy. A gap is at Γ. It passes over one filled level for every 20 anions, and up to as many empty ones that are spread over fewer than ten atoms. The optical permittivity is from r²SCAN in VASP.", "check_against_measurements": {"summary": "This method failed its check, against 20 barriers for holes by photoemission on MoS₂ and WS₂ of one or more layers. A change of insulator was 1.31 eV off (root mean square), where 0.5 was allowed and predicting no change gives 1.28. The values were 1.0 eV off, and the worst, one each of TiO₂ and ZnO, 2.5 eV. Three changes of channel on silica were 0.95 eV off, against 0.57. Six conduction edges by internal photoemission were from 0.4 eV too low to 1.4 eV too high. These figures are from before hydrogen was tethered to the anions in the melt. The channel's gap, which the barrier for electrons subtracts, is unchecked, as are the density, the permittivity and the bonds.", "properties": {}}, "caveats": ["By our own rule, a cell is partly crystallised if its cations' strongest Bragg peak is over half a perfect crystal's. Glassy ones have 0.15 to 0.4 of it, and some lie between.", "The hybrid's gaps of these glasses can miss those of real films by about 2 eV either way. Silica's is 9.9 eV against a measured 8.9 (Afanas'ev and Stesmans, 2000)."], "quench_ps": 14.1, "partly_crystallised": false, "density_g_cm3": 2.345, "optical_permittivity_zz": 2.239, "gap_ev": {"r2scan": 4.674, "hse06": 5.714, "dielectric_dependent_pbe0": 8.428, "dielectric_dependent_pbe0_with_vibrations": 8.113}, "cations": {"Mg": {"anions_around": 4.462, "median_bond_angstrom": 2.025}, "Si": {"anions_around": 4.0, "median_bond_angstrom": 1.623}}, "largest_force_left_ev_angstrom": 0.036, "structure_from_learned_potential": {"lattice_angstrom": [[12.012, 0.0, 0.0], [0.0, 12.012, 0.0], [0.0, 0.0, 12.012]], "sites_fractional": [["O", 0.2001, 0.0135, 0.607], ["Mg", 0.349, 0.2321, 0.1746], ["O", 0.0474, 0.4184, 0.0676], ["O", 0.186, 0.5875, 0.1049], ["Si", 0.9721, 0.7633, 0.0625], ["O", 0.7852, 0.7042, 0.2516], ["Mg", 0.7264, 0.5182, 0.9827], ["O", 0.7787, 0.1168, 0.4021], ["O", 0.3266, 0.8367, 0.1086], ["Mg", 0.7704, 0.0959, 0.6896], ["O", 0.319, 0.4562, 0.6181], ["O", 0.1802, 0.2253, 0.5667], ["O", 0.745, 0.3812, 0.7583], ["O", 0.6252, 0.0737, 0.1804], ["O", 0.6843, 0.6356, 0.0766], ["O", 0.0281, 0.3622, 0.6297], ["O", 0.0958, 0.9835, 0.3777], ["O", 0.0456, 0.7956, 0.1722], ["Si", 0.8246, 0.3417, 0.2628], ["Si", 0.0738, 0.2926, 0.5236], ["O", 0.1486, 0.5147, 0.7372], ["O", 0.8243, 0.1029, 0.0347], ["O", 0.641, 0.689, 0.5032], ["O", 0.7462, 0.586, 0.8428], ["O", 0.2543, 0.3373, 0.7924], ["Mg", 0.6874, 0.181, 0.0803], ["Si", 0.5214, 0.3213, 0.9573], ["O", 0.8403, 0.3958, 0.9844], ["Mg", 0.6179, 0.1874, 0.308], ["Mg", 0.1059, 0.3248, 0.2584], ["O", 0.8275, 0.5942, 0.429], ["Si", 0.2672, 0.1275, 0.592], ["O", 0.7922, 0.2211, 0.5877], ["Mg", 0.2014, 0.7495, 0.1621], ["Si", 0.7671, 0.5826, 0.3074], ["O", 0.0305, 0.8193, 0.9545], ["O", 0.0534, 0.5239, 0.2576], ["Si", 0.291, 0.4984, 0.1346], ["O", 0.2546, 0.3819, 0.187], ["Si", 0.846, 0.2179, 0.4678], ["O", 0.646, 0.8466, 0.1406], ["O", 0.3545, 0.4819, 0.0198], ["O", 0.3679, 0.3401, 0.4427], ["Si", 0.8688, 0.8811, 0.5717], ["O", 0.8424, 0.7477, 0.5861], ["Si", 0.3551, 0.9486, 0.1783], ["O", 0.3382, 0.0594, 0.0982], ["Si", 0.0775, 0.93, 0.892], ["O", 0.4948, 0.5133, 0.4953], ["Si", 0.304, 0.033, 0.9637], ["Si", 0.5588, 0.6143, 0.4282], ["O", 0.9798, 0.2047, 0.4776], ["O", 0.2652, 0.9686, 0.2768], ["O", 0.8642, 0.9047, 0.4348], ["O", 0.7806, 0.9551, 0.6337], ["Si", 0.056, 0.5398, 0.1259], ["Si", 0.3354, 0.2321, 0.8131], ["O", 0.4562, 0.6901, 0.3814], ["O", 0.9784, 0.0249, 0.8839], ["O", 0.1257, 0.8922, 0.7724], ["O", 0.9252, 0.5237, 0.7263], ["O", 0.8113, 0.3293, 0.3996], ["Si", 0.9666, 0.3593, 0.9737], ["Si", 0.7198, 0.2646, 0.8212], ["O", 0.3408, 0.159, 0.701], ["O", 0.5586, 0.2309, 0.4716], ["O", 0.4729, 0.9319, 0.2371], ["Si", 0.2729, 0.4616, 0.7443], ["O", 0.4599, 0.6688, 0.9488], ["O", 0.8439, 0.7999, 0.0674], ["Si", 0.7354, 0.7431, 0.1286], ["Si", 0.1257, 0.9006, 0.6363], ["Si", 0.7895, 0.9874, 0.3584], ["O", 0.9886, 0.2236, 0.9882], ["O", 0.3627, 0.5776, 0.2197], ["O", 0.8558, 0.996, 0.2442], ["O", 0.994, 0.9135, 0.6079], ["O", 0.4784, 0.2727, 0.0708], ["O", 0.7422, 0.5464, 0.6229], ["Mg", 0.425, 0.8139, 0.9768], ["Si", 0.7671, 0.6481, 0.5387], ["O", 0.4555, 0.2835, 0.8454], ["Si", 0.4352, 0.5434, 0.9293], ["Si", 0.6056, 0.9484, 0.22], ["O", 0.6339, 0.5598, 0.3306], ["O", 0.9407, 0.2796, 0.2294], ["O", 0.2418, 0.7331, 0.3226], ["Si", 0.0315, 0.4442, 0.737], ["O", 0.396, 0.9541, 0.9132], ["O", 0.7197, 0.2758, 0.2101], ["O", 0.8316, 0.1813, 0.8307], ["O", 0.357, 0.1239, 0.4902], ["O", 0.0646, 0.0395, 0.1775], ["O", 0.2899, 0.1581, 0.9147], ["O", 0.1796, 0.9796, 0.9638], ["O", 0.1969, 0.1835, 0.2749], ["Si", 0.3702, 0.4607, 0.497], ["Mg", 0.6416, 0.2764, 0.5989], ["Mg", 0.2117, 0.8721, 0.4166], ["Si", 0.4308, 0.22, 0.4273], ["O", 0.9775, 0.6264, 0.0592], ["O", 0.6525, 0.2709, 0.9413], ["O", 0.8167, 0.4764, 0.2399], ["O", 0.0224, 0.379, 0.8526], ["O", 0.1035, 0.3763, 0.4233], ["O", 0.4492, 0.1947, 0.2978], ["O", 0.2885, 0.5477, 0.4239], ["Mg", 0.9269, 0.1244, 0.1648], ["Mg", 0.1197, 0.5311, 0.3996], ["O", 0.6637, 0.9401, 0.3436], ["O", 0.3673, 0.5272, 0.8121], ["Mg", 0.9901, 0.9135, 0.2704], ["Si", 0.3396, 0.6433, 0.3347], ["Si", 0.7906, 0.5139, 0.7456], ["Si", 0.1529, 0.0573, 0.277], ["O", 0.6441, 0.193, 0.7375], ["Si", 0.9076, 0.1283, 0.9343], ["O", 0.1806, 0.8078, 0.5594], ["O", 0.5452, 0.4571, 0.9408]]}, "structure_after_r2scan": {"lattice_angstrom": [[11.857, -0.033, -0.137], [-0.033, 11.621, -0.001], [-0.137, -0.001, 12.269]], "sites_fractional": [["O", 0.2116, 0.9927, 0.5928], ["Mg", 0.3551, 0.2358, 0.1764], ["O", 0.0487, 0.4131, 0.0634], ["O", 0.1841, 0.5897, 0.103], ["Si", 0.967, 0.7607, 0.0569], ["O", 0.7811, 0.7141, 0.2458], ["Mg", 0.7251, 0.5209, 0.9682], ["O", 0.774, 0.1141, 0.4022], ["O", 0.3279, 0.8374, 0.1162], ["Mg", 0.764, 0.0928, 0.6812], ["O", 0.325, 0.4699, 0.6214], ["O", 0.1812, 0.2157, 0.5652], ["O", 0.7376, 0.3785, 0.7528], ["O", 0.6248, 0.0752, 0.1858], ["O", 0.6844, 0.631, 0.0713], ["O", 0.0308, 0.3571, 0.6336], ["O", 0.0893, 0.9824, 0.3775], ["O", 0.0423, 0.7954, 0.1646], ["Si", 0.8265, 0.3449, 0.2628], ["Si", 0.0759, 0.2927, 0.5258], ["O", 0.1493, 0.52, 0.738], ["O", 0.818, 0.0951, 0.0313], ["O", 0.6476, 0.6954, 0.5031], ["O", 0.7381, 0.5916, 0.8296], ["O", 0.255, 0.3347, 0.7807], ["Mg", 0.68, 0.18, 0.0799], ["Si", 0.5224, 0.3177, 0.9558], ["O", 0.8415, 0.3968, 0.9682], ["Mg", 0.621, 0.1944, 0.3101], ["Mg", 0.109, 0.3325, 0.2692], ["O", 0.8317, 0.6019, 0.4233], ["Si", 0.2727, 0.118, 0.5903], ["O", 0.7942, 0.2238, 0.5851], ["Mg", 0.1997, 0.7522, 0.1642], ["Si", 0.7658, 0.5902, 0.305], ["O", 0.0283, 0.807, 0.9484], ["O", 0.0598, 0.5172, 0.2542], ["Si", 0.2936, 0.5029, 0.1351], ["O", 0.2598, 0.3821, 0.1862], ["Si", 0.8443, 0.2188, 0.4669], ["O", 0.6303, 0.8454, 0.13], ["O", 0.3601, 0.4884, 0.0251], ["O", 0.3646, 0.3397, 0.4525], ["Si", 0.8689, 0.8816, 0.568], ["O", 0.8555, 0.7428, 0.5885], ["Si", 0.3497, 0.9529, 0.1866], ["O", 0.3275, 0.0664, 0.107], ["Si", 0.079, 0.9204, 0.8881], ["O", 0.4989, 0.5173, 0.4959], ["Si", 0.3061, 0.0329, 0.9725], ["Si", 0.5603, 0.6215, 0.4289], ["O", 0.9795, 0.2048, 0.4753], ["O", 0.263, 0.9699, 0.2844], ["O", 0.8666, 0.8986, 0.4333], ["O", 0.77, 0.9501, 0.6197], ["Si", 0.0548, 0.5355, 0.1245], ["Si", 0.3319, 0.2253, 0.8118], ["O", 0.4554, 0.7008, 0.3848], ["O", 0.9766, 0.0155, 0.8834], ["O", 0.1256, 0.8869, 0.7689], ["O", 0.9251, 0.521, 0.7332], ["O", 0.8091, 0.332, 0.3962], ["Si", 0.9688, 0.356, 0.967], ["Si", 0.7151, 0.2586, 0.8181], ["O", 0.3369, 0.1433, 0.7061], ["O", 0.5649, 0.2399, 0.4743], ["O", 0.4701, 0.9352, 0.2441], ["Si", 0.2753, 0.4665, 0.7432], ["O", 0.4689, 0.6773, 0.9516], ["O", 0.8386, 0.8052, 0.0616], ["Si", 0.731, 0.7448, 0.122], ["Si", 0.1202, 0.8916, 0.6352], ["Si", 0.7905, 0.9824, 0.3564], ["O", 0.9848, 0.2164, 0.988], ["O", 0.362, 0.5864, 0.2225], ["O", 0.8544, 0.997, 0.2446], ["O", 0.9901, 0.9295, 0.6114], ["O", 0.4878, 0.2668, 0.0694], ["O", 0.7491, 0.5375, 0.6129], ["Mg", 0.4567, 0.8229, 0.0074], ["Si", 0.7738, 0.6468, 0.5353], ["O", 0.4533, 0.2786, 0.847], ["Si", 0.4383, 0.5492, 0.933], ["Si", 0.6026, 0.9461, 0.2206], ["O", 0.6319, 0.5668, 0.3305], ["O", 0.9434, 0.2829, 0.2316], ["O", 0.2328, 0.7349, 0.3264], ["Si", 0.0344, 0.4412, 0.7389], ["O", 0.4136, 0.9637, 0.9386], ["O", 0.721, 0.2783, 0.2065], ["O", 0.8273, 0.1726, 0.8284], ["O", 0.3668, 0.1194, 0.4958], ["O", 0.066, 0.0422, 0.1795], ["O", 0.2839, 0.1572, 0.915], ["O", 0.1847, 0.9668, 0.9609], ["O", 0.1953, 0.1893, 0.2909], ["Si", 0.3713, 0.4658, 0.5015], ["Mg", 0.6479, 0.2932, 0.6023], ["Mg", 0.2054, 0.8743, 0.429], ["Si", 0.4351, 0.2215, 0.432], ["O", 0.9671, 0.6198, 0.0614], ["O", 0.6525, 0.2649, 0.9361], ["O", 0.8181, 0.4832, 0.2396], ["O", 0.0306, 0.371, 0.8513], ["O", 0.1049, 0.3857, 0.4332], ["O", 0.4505, 0.199, 0.3039], ["O", 0.2899, 0.5511, 0.4243], ["Mg", 0.9259, 0.1274, 0.1601], ["Mg", 0.1165, 0.5457, 0.3999], ["O", 0.6667, 0.9249, 0.3374], ["O", 0.3674, 0.5302, 0.819], ["Mg", 0.9894, 0.911, 0.2646], ["Si", 0.338, 0.6488, 0.3371], ["Si", 0.7887, 0.514, 0.7403], ["Si", 0.15, 0.0606, 0.2834], ["O", 0.6385, 0.1894, 0.7306], ["Si", 0.9019, 0.1187, 0.9333], ["O", 0.1554, 0.7886, 0.557], ["O", 0.5475, 0.4572, 0.9405]]}, "run_times": ["r²SCAN and HSE06 on the channel in our DFT code, 2 runs (3 to 12 atoms): 8 to 30 s each on 16 vCPUs (AMD EPYC, Intel Xeon).", "melt, quench and vibrations of the glass with PET-MAD, 6 runs (119 atoms): 2,478 to 2,575 s each on 4 vCPUs (AMD EPYC).", "r²SCAN relaxation of the glass in our DFT code, 6 runs (119 atoms): 84 to 289 s each on 16 vCPUs (AMD EPYC).", "levels of the glass in our DFT code, once with HSE06 and twice with dielectric-dependent PBE0, 6 runs (119 atoms): 257 to 471 s each on 16 vCPUs (AMD EPYC, Intel Xeon).", "melt and quench of the film with PET-MAD, 16 runs (147 atoms): 1,114 to 2,959 s each on 4 vCPUs (AMD EPYC, Intel Xeon).", "relaxation of the sheet on the film with PET-MAD and D3, 16 runs (183 atoms): 528 to 905 s each on 4 vCPUs (AMD EPYC).", "r²SCAN+rVV10 relaxation of the stack in our DFT code, 16 runs (183 atoms): 61 to 139 s each on 16 vCPUs (AMD EPYC)."]}